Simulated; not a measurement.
{"formula": "NaS2", "space_group": "I-42d", "property": "spin–orbit splittings at the band edges", "method": {"name": "r²SCAN with spin–orbit coupling", "program": "dft", "known_error": "In our tests on 11 semiconductors with no atom heavier than tellurium, r²SCAN's split-off energies were typically 5% under the measured ones (in Carrier and Wei, arXiv:cond-mat/0403409), while its gaps are usually too narrow, and its spin splittings have had only one test against measurement (Sakano et al., arXiv:1205.3005)."}, "notes": ["The bands, and so the gap, were made self-consistent with spin–orbit coupling, with no atom moved.", "Coordinates of k are in the reciprocal axes of the conventional cell.", "The remaining notes are on the crystal's structure and ground state.", "The gap in r²SCAN is typically 20 to 30% too narrow, by our tests."], "values": {"r²SCAN_gap_without_the_coupling_eV": 2.28, "r²SCAN_gap_with_the_coupling_eV": 2.28, "valence_top_at": "near k = (0, 0, 0.5)", "conduction_bottom_at": "near k = (0.31, 0.31, 0)", "valence_spin_splitting_meV": 0, "conduction_spin_splitting_meV": 2}, "structure": {"cell": {"a": 9.622, "c": 11.714}, "sites": [["Na", "8c", 0, 0, 0.1747], ["Na", "8d", 0.2708, 0.25, 0.125], ["S", "16e", 0.0325, 0.2531, 0.2968], ["S", "16e", 0.1171, 0.6468, 0.6483]], "relaxed_in": "r²SCAN", "starting_structure": "a measured one from the Crystallography Open Database"}, "ground_state": {"method": "r²SCAN", "program": "dft", "energy_above_hull_meV_per_atom": 0, "magnetic_order": "none"}, "notes_on_the_results": {"notes": ["Without the coupling, neither edge is a threefold level that lies clear of the other bands, so no split-off energy is given.", "Spins at the valence edge: the band's two branches lie within 1 meV of each other. The edge is a valley away from the k-points at which time reversal makes them meet, so it has no linear coefficient.", "Spins at the conduction edge: the band's two branches lie 2.0 meV apart. The edge lies 0.173 Å⁻¹ from the zone-boundary point k = (0.5, 0.5, 0), where time reversal makes them meet, and 116 meV lower than the band there. That is more than the splitting, so the edge has been moved by something else, and no linear coefficient describes it."]}, "run_times": {"this_property": ["r²SCAN+SOC single point with band energies (24 atoms, 16 k-points, with a search for the band edges over many further k-points): 78 s on 16 vCPUs (AMD EPYC)."]}}